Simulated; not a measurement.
{"formula": "Sn6SbTe3Se2", "space_group": "C2/m", "property": "Bader charges", "method": {"name": "r²SCAN+rVV10, with Bader's analysis of the density", "program": "our DFT code", "known_error": "In our tests on over 100 crystals, our DFT code's and VASP's mean charges of an element differed by 0.01 e in the median, and by about 0.3 e at most, in perchlorates, where our DFT code's match a calculation with all the electrons."}, "notes": ["A Bader charge is not an oxidation state: in a salt it's usually smaller, and in an alloy it also counts how the atoms share the space.", "Our own script averages the atoms' charges, and gives any maximum of the density on a bond between two like atoms of a non-metal or metalloid to those atoms.", "Electrons between the atoms, as in an electride, count as an atom's unless the density has a maximum there.", "The values leave out spin–orbit coupling."], "structure": {"cell": {"a": 7.548, "b": 13.09, "c": 7.544, "beta": 109.35}, "sites": [["Sn", "4i", 0.2544, 0, 0.7612], ["Sn", "8j", 0.2455, 0.1678, 0.234], ["Sb", "2a", 0, 0, 0], ["Te", "2d", 0, 0.5, 0.5], ["Te", "4h", 0, 0.162, 0.5], ["Se", "4g", 0, 0.3311, 0]], "relaxed_in": "r²SCAN+rVV10", "starting_structure": "a calculated one from the Alexandria database"}, "values": {"mean_charges_e": {"Sn": 0.71, "Sb": -0.54, "Te": -0.65, "Se": -0.88}, "mean_basin_volumes_Å3": {"Sn": 24.9, "Sb": 33.0, "Te": 36.2, "Se": 30.3}}, "ground_state": {"method": "r²SCAN+rVV10", "program": "our DFT code", "energy_above_hull_meV_per_atom": 39, "magnetic_order": "none"}, "run_times": {"this_property": ["Our DFT code, r²SCAN+rVV10 single point with Bader charges (12 atoms, 294 k-points): 25 s on 16 vCPUs (AMD EPYC)."]}}